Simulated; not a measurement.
{"formula": "CrGeNbO6", "space_group": "P4_2nm", "property": "infrared spectrum", "method": {"name": "r²SCAN+U (U = 1 eV on Cr), from the harmonic vibrations at Γ and the Born charges, with those charges from Berry phases, and with the electronic permittivity in HSE06", "program": "dft", "known_error": "In our tests of r²SCAN on 200 measured infrared and Raman lines of 41 crystals, half of the frequencies were within 1.6% and nine in ten within 7%, soft ones worst, but no intensity was compared with a measurement; none of those tests was on a magnet."}, "notes": ["In our tests HSE06's electronic permittivity was 5% below the measured one in MnO, and 7 to 25% below PBEsol+U's in four oxides.", "By symmetry, the optical modes are 3B1 + 9B2, seen in Raman spectra alone; 8A1 + 14E, seen in both Raman and infrared spectra; and 3A2, seen in neither.", "Only a few kinds of bond are examined in naming a mode's motion, so it may also stretch others.", "The lines are at their harmonic, transverse frequencies. Stability away from Γ wasn't calculated. Intensities are areas, averaged over directions and for a mole of the formula as it's written. A relative one has the largest as 100, and is null where symmetry forbids the line. Brackets give the direction of the field that is absorbed. Only the main shares of the kinetic energy are given.", "The remaining notes are on the crystal's structure and ground state.", "In our tests on oxides, the gap in r²SCAN with a U missed measured ones by 0.5 eV on average, and was about as often too wide as too narrow.", "r²SCAN+U can choose the wrong magnetic order, or give one to a crystal that really has none."], "structure": {"cell": {"a": 4.577, "c": 8.903}, "sites": [["Cr", "2a", 0, 0, 0], ["Ge", "2a", 0, 0, 0.3323], ["Nb", "2a", 0, 0, 0.6701], ["O", "4c", 0.1901, 0.1901, 0.1723], ["O", "4c", 0.1913, 0.1913, 0.4929], ["O", "4c", 0.2053, 0.2053, 0.8294]], "relaxed_in": "r²SCAN+U (U = 1 eV on Cr)", "starting_structure": "a calculated one from the Alexandria database"}, "values": {"infrared_active_lines": 22, "strongest_line_cm-1": 422, "its_intensity_km_per_mol": 2782, "total_intensity_km_per_mol": 11668, "highest_polar_longitudinal_frequency_cm-1": 823, "lines": [{"frequency_cm-1": 88, "symmetry": "E (⊥ c)", "relative_intensity": 2, "raman_active": true, "kinetic_energy": "Nb 61%, Ge 31%"}, {"frequency_cm-1": 148, "symmetry": "B1", "relative_intensity": null, "raman_active": true, "kinetic_energy": "O 100%"}, {"frequency_cm-1": 191, "symmetry": "E (⊥ c)", "relative_intensity": 0, "raman_active": true, "kinetic_energy": "Cr 46%, Ge 31%, O 15%"}, {"frequency_cm-1": 194, "symmetry": "B2", "relative_intensity": null, "raman_active": true, "kinetic_energy": "Nb 39%, Ge 34%, Cr 19%"}, {"frequency_cm-1": 230, "symmetry": "A2", "relative_intensity": null, "raman_active": false, "kinetic_energy": "O 100%"}, {"frequency_cm-1": 241, "symmetry": "E (⊥ c)", "relative_intensity": 28, "raman_active": true, "kinetic_energy": "Nb 58%, O 28%"}, {"frequency_cm-1": 272, "symmetry": "E (⊥ c)", "relative_intensity": 36, "raman_active": true, "kinetic_energy": "Ge 53%, Cr 24%, O 21%"}, {"frequency_cm-1": 279, "symmetry": "A2", "relative_intensity": null, "raman_active": false, "kinetic_energy": "O 100%"}, {"frequency_cm-1": 289, "symmetry": "B2", "relative_intensity": null, "raman_active": true, "kinetic_energy": "Nb 43%, Ge 27%, O 23%"}, {"frequency_cm-1": 299, "symmetry": "E (⊥ c)", "relative_intensity": 16, "raman_active": true, "kinetic_energy": "O 78%"}, {"frequency_cm-1": 321, "symmetry": "E (⊥ c)", "relative_intensity": 18, "raman_active": true, "kinetic_energy": "O 80%"}, {"frequency_cm-1": 331, "symmetry": "A1 (∥ c)", "relative_intensity": 23, "raman_active": true, "kinetic_energy": "Nb 68%"}, {"frequency_cm-1": 340, "symmetry": "E (⊥ c)", "relative_intensity": 23, "raman_active": true, "kinetic_energy": "O 46%, Cr 38%"}, {"frequency_cm-1": 340, "symmetry": "B2", "relative_intensity": null, "raman_active": true, "kinetic_energy": "Cr 56%, Ge 23%, O 21%"}, {"frequency_cm-1": 347, "symmetry": "E (⊥ c)", "relative_intensity": 15, "raman_active": true, "kinetic_energy": "Cr 42%, O 33%"}, {"frequency_cm-1": 363, "symmetry": "A1 (∥ c)", "relative_intensity": 18, "raman_active": true, "kinetic_energy": "Ge 56%, Cr 34%"}, {"frequency_cm-1": 367, "symmetry": "B1", "relative_intensity": null, "raman_active": true, "kinetic_energy": "O 100%"}, {"frequency_cm-1": 419, "symmetry": "B1", "relative_intensity": null, "raman_active": true, "kinetic_energy": "O 100%"}, {"frequency_cm-1": 422, "symmetry": "A1 (∥ c)", "relative_intensity": 100, "raman_active": true, "kinetic_energy": "O 53%, Cr 43%"}, {"frequency_cm-1": 444, "symmetry": "A2", "relative_intensity": null, "raman_active": false, "kinetic_energy": "O 100%"}, {"frequency_cm-1": 461, "symmetry": "E (⊥ c)", "relative_intensity": 3, "raman_active": true, "kinetic_energy": "O 94%"}, {"frequency_cm-1": 468, "symmetry": "E (⊥ c)", "relative_intensity": 0, "raman_active": true, "kinetic_energy": "O 95%", "motion": "stretches Ge–O"}, {"frequency_cm-1": 489, "symmetry": "E (⊥ c)", "relative_intensity": 19, "raman_active": true, "kinetic_energy": "O 90%", "motion": "stretches Nb–O"}, {"frequency_cm-1": 494, "symmetry": "B2", "relative_intensity": null, "raman_active": true, "kinetic_energy": "O 94%"}, {"frequency_cm-1": 529, "symmetry": "A1 (∥ c)", "relative_intensity": 4, "raman_active": true, "kinetic_energy": "O 99%", "motion": "stretches Ge–O"}, {"frequency_cm-1": 535, "symmetry": "E (⊥ c)", "relative_intensity": 35, "raman_active": true, "kinetic_energy": "O 96%", "motion": "stretches Ge–O and Nb–O"}, {"frequency_cm-1": 551, "symmetry": "E (⊥ c)", "relative_intensity": 37, "raman_active": true, "kinetic_energy": "O 93%"}, {"frequency_cm-1": 554, "symmetry": "B2", "relative_intensity": null, "raman_active": true, "kinetic_energy": "O 93%", "motion": "stretches Ge–O"}, {"frequency_cm-1": 568, "symmetry": "A1 (∥ c)", "relative_intensity": 0, "raman_active": true, "kinetic_energy": "O 97%"}, {"frequency_cm-1": 657, "symmetry": "E (⊥ c)", "relative_intensity": 38, "raman_active": true, "kinetic_energy": "O 94%", "motion": "stretches Nb–O and Ge–O"}, {"frequency_cm-1": 671, "symmetry": "A1 (∥ c)", "relative_intensity": 0, "raman_active": true, "kinetic_energy": "O 100%", "motion": "stretches Nb–O"}, {"frequency_cm-1": 676, "symmetry": "B2", "relative_intensity": null, "raman_active": true, "kinetic_energy": "O 88%", "motion": "stretches Nb–O"}, {"frequency_cm-1": 686, "symmetry": "B2", "relative_intensity": null, "raman_active": true, "kinetic_energy": "O 93%", "motion": "stretches Ge–O"}, {"frequency_cm-1": 706, "symmetry": "A1 (∥ c)", "relative_intensity": 3, "raman_active": true, "kinetic_energy": "O 98%", "motion": "stretches Ge–O"}, {"frequency_cm-1": 743, "symmetry": "B2", "relative_intensity": null, "raman_active": true, "kinetic_energy": "O 82%", "motion": "stretches Nb–O"}, {"frequency_cm-1": 811, "symmetry": "A1 (∥ c)", "relative_intensity": 0, "raman_active": true, "kinetic_energy": "O 100%", "motion": "stretches Nb–O"}, {"frequency_cm-1": 838, "symmetry": "B2", "relative_intensity": null, "raman_active": true, "kinetic_energy": "O 98%", "motion": "stretches Nb–O and Ge–O"}]}, "ground_state": {"method": "r²SCAN+U", "program": "dft", "energy_above_hull_meV_per_atom": 22, "magnetic_order": "antiferromagnetic"}, "notes_on_the_results": {"notes": ["The Born charges, as means over directions and each element's atoms, are 3.35 for Cr, 4.75 for Ge, 7.15 for Nb and −2.54 for O. A line's dipole needn't follow from the mean Born charges, since their principal values run from 2.53 to 3.91 for Cr and from −4.21 to −1.20 for O."]}, "run_times": {"this_property": ["r²SCAN+U finite-difference Γ-point phonons with their ground state (18 atoms, 72 k-points, spin-polarised): 3.9 min on 16 vCPUs (AMD EPYC).", "r²SCAN+U single point with Berry-phase polarisation, 22 runs (18 atoms, 196 k-points, spin-polarised): 14 to 38 s each on 16 vCPUs, summing to 8.4 min.", "HSE06 single point (18 atoms, 32 k-points, spin-polarised): 31 s on 16 vCPUs (AMD EPYC).", "HSE06 DFPT permittivity and Born charges with their ground state (18 atoms, 32 k-points, further k-points of its own for the field's response, spin-polarised): 2.8 min on 32 vCPUs (AMD EPYC).", "Together these used 4.9 vCPU-hours."]}}